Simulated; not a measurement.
{"formula": "AuZn", "space_group": "I4_1/amd", "property": "optical response and colour of a metal", "method": {"name": "r²SCAN", "program": "dft", "known_error": "In our tests on 21 metals, its reflectance near 633 nm missed the measured one by 4 percentage points in the median, but by 19 to 28 in copper, TiN and AuAl₂, and in an earlier test by 38 in VN."}, "notes": ["The spectrum is that of independent particles, without local fields or spin–orbit coupling. The free electrons' damping isn't calculated, but taken as 0.1 eV. The transitions between bands are smeared by 0.1 eV, and their lifetimes, which would smooth peaks and dips, are left out.", "A reflectance is a flat surface's at normal incidence, and the colour is that of its mirror reflection in daylight. They and ε are means over polarisations. The film is free-standing and has that mean ε, and the sunlight is AM1.5G. The sphere is far smaller than the wavelength, and a value for a range is a mean over photon energy.", "r²SCAN puts the filled d bands of Au too high, so any transitions from them begin too low, in a true metal by some tenths of an eV.", "The lowest plasmon is taken as the first energy at which ε₁ rises through zero with an ε₂ under 2, or under 5 if that zero is sharp."], "values": {"unscreened_plasma_energy_of_free_electrons_eV": 7.51, "least_unscreened_plasma_energy_over_polarisations_eV": 5.58, "polarisation_of_plasmon_and_onset": "across c", "lowest_plasmon_eV": null, "interband_onset_eV": null, "reflectance_percent": {"450 nm": 66, "550 nm": 73, "633 nm": 76, "650 nm": 76}, "permittivity_at_633_nm": {"ε1": -22, "ε2": 26}, "interband_ε2": {"0.5 eV": 13, "0.75 eV": 31, "1 eV": 21, "1.25 eV": 31, "1.5 eV": 34, "2 eV": 23, "3 eV": 11, "5 eV": 3.7}, "plasmonic_quality_−ε1/ε2_at_633_nm": 0.86, "colour_CIELAB": {"L*": 88, "a*": 0, "b*": 6, "C*": 6}, "sunlight_absorbed_by_an_opaque_piece_percent": 27, "daylight_through_a_10_nm_film_percent": 19, "width_of_hyperbolic_range_eV": 0.04, "absorption_of_a_small_sphere_in_water_um2_per_um3": {"400 to 700 nm": 13, "700 to 1350 nm": 3.0}, "mean_interband_ε2_from_800_to_2500_nm": 27}, "structure": {"origin_choice": 2, "cell": {"a": 3.824, "c": 8.561}, "sites": [["Au", "4a", 0, 0.75, 0.125], ["Zn", "4b", 0, 0.25, 0.375]], "relaxed_in": "r²SCAN", "starting_structure": "a calculated one from the Alexandria database"}, "ground_state": {"method": "r²SCAN", "program": "dft", "energy_above_hull_meV_per_atom": 12, "magnetic_order": "none"}, "notes_on_the_results": {"notes": ["The free electrons' plasma energy is 7.51 eV (8.3 across c and 5.6 along c). The plasmon is given for light polarised across c, where the crystal conducts best. That polarisation's ε₁ first rises through zero at 6.62 eV, but with an ε₂ of 3.6 that is too damped to count as a plasmon. With such a loss a zero counts only if its width is under a fifth of its energy, and this one's width is more than that energy. That polarisation has no plasmon up to 20 eV.", "Up to 8 eV, the mean ε₂ of the transitions between bands has local peaks of 32 at 0.8 eV and 38 at 1.7 eV. For light polarised across c, the ε₂ of the transitions between bands is already over 1 at 0.3 eV, the lowest energy that is looked at, so no onset is given.", "The absorption of a small sphere of it in water has no strong, clear peak between 0.5 and 5 eV, but rises to 128 μm² per μm³ by 5 eV. The sphere's plasmon needs ε₁ near −3.5 and a small ε₂.", "From 0.88 eV to 1.65 eV, ε₁ is negative for one polarisation and positive for another, and that is the widest of several such stretches. But to count as hyperbolic it has to be larger in size than ε₂ in both, and no such range is 0.05 eV wide. Within that stretch it comes nearest at 1.04 eV, where ε is −51 + 28i across c and 23 + 22i along c.", "The remaining notes are on the crystal's structure and ground state.", "The crystal lies 12 meV per atom above another structure of this formula, one built by analogy with a form of AuBe, in space group P2_13."]}, "run_times": {"this_property": ["r²SCAN single point with independent-particle optics (4 atoms, 972 k-points, 486-point k-mesh for the optics, 52 bands, k·p interpolation between the k-points): 35 s on 4 vCPUs (Intel Xeon)."]}}